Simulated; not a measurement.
{"formula": "Co13Ga3", "space_group": "Amm2", "property": "surface energy and work function", "of": {"face": "(0 1 1)", "terminations": ["Co3Ga, with 4 Co at 1.23 Å beneath it as cut", "Co2Ga2, with 4 Co at 1.25 Å beneath it as cut"]}, "method": {"name": "r²SCAN on a slab", "program": "dft", "known_error": "In our r²SCAN tests on four faces of Fe and Ni, work functions were 0.25 to 1.0 eV too low, and Fe's mean surface energy matched measurement; other magnets' are untested."}, "notes": ["The slab was started in the crystal's magnetic order, and no other was tried at the face.", "The surface stress is rough: in our test on one face of a metal, it went from 0.8 to 1.9 N/m with the mesh and the thickness.", "The moments are sizes, for each element's outermost atoms, however deep those lie. Each is within a sphere whose radius is about 0.4 of its atom's shortest bond, so a change in that bond at the face changes the value by that alone.", "The cut breaks 30.4 Co–Co (2.48 to 2.60 Å), 30.4 Co–Ga (2.49 to 2.61 Å) and 5.5 Ga–Ga (2.71 Å) bonds per nm², for the two new faces together.", "The slab's two sides differ, so its energy and stress are their means, and any pair of numbers is in the order of the terminations.", "The slab is bare and stoichiometric. A learned potential (PET-OMat) chose its cut and starting positions, from which r²SCAN relaxed it, with its middle held. A reconstruction may have been missed, and no other thickness was tried.", "The remaining notes are on the crystal's structure and ground state.", "r²SCAN puts the magnetic metals Cr, Fe and Co too low in energy beside many of their compounds, so one that has been made can seem unstable, most of all where that element is among its competing phases.", "r²SCAN can give a metal moments that are too large, or that the real one lacks, and can choose the wrong order."], "structure": {"cell": {"a": 7.211, "b": 6.969, "c": 7.226}, "sites": [["Co", "2a", 0, 0, 0], ["Co", "2a", 0, 0, 0.4825], ["Co", "2b", 0.5, 0, -0.0007], ["Co", "4c", 0.2445, 0, 0.2344], ["Co", "4d", 0, 0.2475, 0.2408], ["Co", "4e", 0.5, 0.2454, 0.7353], ["Co", "8f", 0.2462, 0.2485, 0.4912], ["Ga", "2b", 0.5, 0, 0.4721], ["Ga", "4c", 0.2451, 0, 0.7475]], "relaxed_in": "r²SCAN", "starting_structure": "a calculated one from the Alexandria database", "slab": {"atoms": 48, "thickness_A": 15.0, "surface_cell": {"a": 5.02, "b": 7.21, "gamma": 90.0}}}, "values": {"mean_surface_energy_J_per_m2": 1.97, "work_function_eV": [4.37, 4.35], "mean_tensile_surface_stress_averaged_over_directions_N_per_m": 2.2, "outer_atoms_move_out_from_slab_middle_A": [{"Co": -0.19, "Ga": 0.09}, {"Ga": 0.04, "Co": -0.22}], "moment_within_spheres_of_topmost_atoms_μB": [{"Co": 2.05}, {"Co": 1.98}], "their_moment_within_spheres_in_the_crystal_μB": [{"Co": 1.76}, {"Co": 1.68}]}, "ground_state": {"method": "r²SCAN", "program": "dft", "energy_above_hull_meV_per_atom": 49, "magnetic_order": "ferromagnetic"}, "run_times": {"this_property": ["The learned potential PET-OMat, first guess at the structure, which DFT may not use (16 atoms): 9 s on 4 vCPUs (AMD EPYC).", "The learned potential PET-OMat, screening and relaxations of candidate slabs, 3 runs (at most 96 atoms): from 53 s (1 face) to 2.4 min (12 faces) on 16 vCPUs, summing to 4.8 min.", "r²SCAN relaxation in a fixed cell, 4 runs (spin-polarised, cell with vacuum): from 2.9 min (32 atoms, 64 k-points, 5 steps) to 14 min (48 atoms, 40 k-points, 6 steps) on 16 vCPUs, summing to 31 min.", "r²SCAN single point, 7 runs (spin-polarised): from 67 s (16 atoms, 1,089 k-points) to 16 min (48 atoms, 77 k-points, cell with vacuum) on 16 vCPUs, summing to 56 min.", "Together these used 25 vCPU-hours.", "These runs were for 4 cuts of its faces together."]}}